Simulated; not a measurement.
{"reaction": "[CeCl(H₂O)₇]²⁺ + Cl⁻ ⇌ [CeCl₂(H₂O)₇]⁺", "what": "Binding of Cl⁻, to give Ce(III) with 2 × chloride, at a net charge of +1", "ligand": {"name": "chloride", "as_a_neutral_molecule": "HCl", "SMILES_without_its_movable_protons,_and_with_its_donors_numbered": "[Cl-:1]"}, "about": "An equilibrium in water at 25 °C and infinite dilution, of the sort that decides what wet etches, cleans and polishes dissolve and keep in solution. A complex here has one central atom, and is given in its lowest form found, with whatever number of bound waters that has. Ions and ligands are crossed to fill series, so many of these species would really precipitate, polymerise or react further, or form too slowly to be seen, and none of that is considered.", "series": ["Binding of Cl⁻, to give M(III) with 2 × chloride, at a net charge of +1", "Binding of L, with a charge of −1, to give Ce(III) with 2 × L, at a net charge of +1", "Binding of Cl⁻, to give Ce(III) with n × chloride, at a net charge of +3 − n"], "method": {"solvent": "There are two models of the water, both inside a continuum. The fuller one gives each solute 12 explicit outer waters, beyond any that are bound to its centre. The other has no outer waters. The continuum has no hydrogen bonds, and hydrates small or highly charged ions too weakly, so without outer waters a reaction that neutralises charge is often too favourable by many powers of ten.", "structures": "The learned potential OrbMol-v2, with a cheap continuum and corrections from DFT, searched the number of bound waters, the donors, the protons' places, the shape and the conformation. The lowest forms were then relaxed in B3LYP-D4 by PySCF, in C-PCM water with SMD's radii, with def2-SVP on H to F, def2-TZVP on heavier atoms (less the main groups' f functions), and diffuse functions on N, chalcogens and halogens. They were ranked by their free energy in ωB97M-V, the main method, less 8 kJ/mol for each bound water, which is our estimate of its gain from outer waters. The lowest was given outer waters, as were any close second and any likely form with one or two more bound waters, which may last only among outer ones. The lowest of those was then taken, by that method and the potential's vibrations, or by DFT's own where those were in doubt. It's used in every method. The model with no outer waters uses the form from which that cluster was begun, which needn't be its own lowest. Except under its clusters, a species is described below as it is with no outer waters.", "outer_waters": "The learned potential searched about 250 arrangements of the outer waters on that form, and B3LYP-D4 relaxed the whole of the likeliest cluster in which the solute keeps its protons and ligands. Its vibrations are from one-sided differences of DFT's forces, less the potential's estimate of their anharmonic error. A solute X has the chemical potential of X(H₂O)₁₂, less that of (H₂O)₁₂ at a twelfth of the liquid's concentration. One minimum so stands for the liquid's many arrangements. Bound waters may come off as it relaxes, which leaves more than 12 outer ones, and those further ones are subtracted at water's own chemical potential. The solute's conformation isn't searched again among the waters, so it may keep an inner hydrogen bond that they would really open. A free ligand, or an ion with only water's ligands, usually has the mean of two or three independent searches. Any CCSD(T) value with outer waters is ωB97M-V's, plus what CCSD(T) changes in the reaction without them, in which each proton is for this counted as H₃O⁺ less H₂O. There is none if a species has another form among the waters.", "free_energies": "All methods share the terms for nuclear motion: a rigid rotor with B3LYP-D4's unscaled harmonic vibrations, from differences of its forces, with Grimme's free-rotor entropy for modes under about 100 cm⁻¹. Small imaginary wavenumbers, which waters' nearly free turns often give, count as real. The terms include the spin's multiplicity and the symmetry number, which for a complex and its clusters is that of its donors on the nearest ideal polyhedron, halved if it's chiral and its ligand isn't. A linear complex has the whole molecule's, if that is larger. Other forms, conformers and orbital degeneracy aren't counted. Solutes are at 1 mol/L, and water is the pure liquid.", "stand_ins": "So it searched again, with a closed-shell element standing in for the centre, for the forms and outer waters of [CeCl(H₂O)₇]²⁺, and for the forms and outer waters of [CeCl₂(H₂O)₇]⁺. DFT relaxed both results with the real element, and the second was taken if it was clearly lower or a new form.", "energies": "Final energies are single points by PySCF, in the def2-TZVPD basis with density fitting, in SMD's continuum of water at 25 °C, with SMD18's radii for Br and I and at least 2 Å for each metal. Elements past Kr have def2's scalar-relativistic core potentials, and there is no other relativity, no spin–orbit coupling and no counterpoise correction. The second continuum is C-PCM, with 1.2 times the van der Waals radii (1.32 Å for H, and at least 2.4 Å for metals) and no surface tensions. The values in a vacuum are on the same structures. There most ions with two or more negative charges don't bind their last electrons, which only the basis holds in. Ce has def2-TZVP, with no diffuse functions. Open shells are unrestricted. Several fillings of the centre's open shell were tried where its levels lie close. ", "water": "With outer waters, a water molecule's chemical potential is the step from (H₂O)₁₂ to (H₂O)₁₃, by the means of about 16 searches of each. Without them, it's that of one molecule in the continuum, at 55.34 mol/L.", "properties": "Charges, spins and Wiberg's bond orders are of ωB97M-V's orbitals in SMD, in intrinsic atomic orbitals that are built on the free atoms' Hartree–Fock orbitals. The frontier levels are that calculation's too, where the lowest empty one is often a diffuse state, and the dipole is about the centre of mass.", "tests": "Of 464 species that were searched again with twice the starts, 13 came out over 14 kJ/mol lower with outer waters, which is 2.5 powers of ten in a constant, and 13 as much higher. The largest fall was 25 kJ/mol. Of 925 searches of outer waters on ions that had several, 1 ended over 25 kJ/mol above their middle one, or the lower of two. Such a stray is left out, but wouldn't be noticed in a complex with a ligand, which nearly always has only one. In 189 reactions with no outer waters, ωB97M-V/def2-QZVPPD was 2.9 kJ/mol from the main method on average (4.2% of their free energies' mean size). In 189 reactions with no outer waters, ωB97M-V by Psi4 was 0.9 kJ/mol from the main method on average (1.3% of their free energies' mean size).", "runs": "The runs below include those on rival forms, whose warnings needn't apply to the forms that are used."}, "no_value_with_outer_waters": "No cluster of [CeCl₂(H₂O)₇]⁺ lasted in DFT: in 5 attempts, a ligand came off the centre.", "results": [{"model": "with no outer waters", "equation": "[CeCl(H₂O)₇]²⁺ + Cl⁻ ⇌ [CeCl₂(H₂O)₇]⁺", "known_error": "Against 553 binding constants that were measured, or follow from measured constants, ωB97M-V's values with no outer waters were 9.3 powers of ten off on average (185% of their mean size), with a mean error of +9.3. The other methods' average misses were: PBE0-D3(BJ) 10.0, r²SCAN-D4 10.1, LC-ωPBE-D3(BJ) 10.4, CCSD(T) 9.1 (on 188). Between like-charged cases that differ only in the ion or the ligand, the 2741 changes were off by 121% of their measured mean size, and 93% of the 1754 of a power of ten or more had the right sign. Within one oxidation state, the 2708 changes were off by 120% of their measured mean size, and 93% of the 1736 of a power of ten or more had the right sign. The check of ωB97M-V, whose marks were 2 powers of ten, 50% and 85%, was missed. For the 270 with a ligand that we class, like this one, as binding by one donor, the mean error was +6.9, with a standard deviation of 5.1. For the 137 with this case's charges, the mean error was +7.7, with a standard deviation of 4.2. For the 12 with this ion, the mean error was +8.8, with a standard deviation of 4.4. For the 39 with this ligand, the mean error was +8.3, with a standard deviation of 4.2.", "log₁₀ K of binding": {"ωB97M-V": 4.1, "PBE0-D3(BJ)": 4.0, "r²SCAN-D4": 4.8, "LC-ωPBE-D3(BJ)": 3.3}, "agreement": "The 4 methods agree in sign, and span 1.5, or 37% of ωB97M-V's value. They share the structures and the model of the water, whose errors aren't in that spread.", "in_another_continuum": {"ωB97M-V in C-PCM": 6.6}}], "free_energy's_parts_kJ_per_mol": {"ωB97M-V energy in a vacuum": -988.1, "ωB97M-V SMD solvation": 925.6, "B3LYP-D4 nuclear motion, with spin and symmetry": 39.0, "total with no outer waters": -23.5}, "species": [{"species": "[CeCl(H₂O)₇]²⁺", "spin": "doublet", "spins_tried": ["doublet"], "ωB97M-V_⟨S²⟩": 0.75, "coordination_number": 8, "shape": "dodecahedral", "bonds_to_the_centre": [{"donor": "Cl", "B3LYP-D4_lengths_Å": [2.807], "ωB97M-V_bond_orders": [0.62]}, {"donor": "H₂O", "B3LYP-D4_lengths_Å": [2.549, 2.552, 2.582, 2.583, 2.588, 2.589, 2.598], "ωB97M-V_bond_orders": [0.32, 0.32, 0.3, 0.3, 0.3, 0.3, 0.29]}], "ωB97M-V_charges_e": {"Ce": 1.43, "Cl": -0.62, "H₂O, on average": 0.17}, "ωB97M-V_spin_on_the_centre": 1.01, "most_positive_proton": {"on": "O", "ωB97M-V_charge_e": 0.432, "B3LYP-D4_bond_length_Å": 0.971}, "ωB97M-V_levels_eV": {"highest filled": -9.265, "lowest empty": 0.202}, "ωB97M-V_dipole_D": 20.99, "ωB97M-V_SMD_solvation_energy_kJ_per_mol": -1028.5, "B3LYP-D4_zero_point_energy_kJ_per_mol": 434.4, "symmetry_number": 1, "searched": {"relaxations by the learned potential": 528, "constitutions ranked by DFT": 18, "forms that DFT began to relax": 16}, "other_forms": [{"form": "[CeCl(H₂O)₈]²⁺", "spin": "doublet", "shape": "capped square antiprismatic", "donors": {"Cl": 1, "H₂O": 8}, "free_energy_above_it_with_no_outer_waters_kJ_per_mol": {"ωB97M-V": -3.2, "PBE0-D3(BJ)": 0.0, "r²SCAN-D4": -2.6, "LC-ωPBE-D3(BJ)": 3.0}}, {"form": "[CeCl(H₂O)₆]²⁺", "spin": "doublet", "shape": "capped trigonal prismatic", "donors": {"Cl": 1, "H₂O": 6}, "free_energy_above_it_with_no_outer_waters_kJ_per_mol": {"ωB97M-V": 10.6, "PBE0-D3(BJ)": 5.6, "r²SCAN-D4": 12.3, "LC-ωPBE-D3(BJ)": 5.0}}], "forms_compared_with_outer_waters": {"about": "Each is from its own search, and as DFT left it. Their free energies are by ωB97M-V and the learned potential's vibrations, and are unsure by about 10 kJ/mol. ", "forms": [{"form": "[CeCl(H₂O)₇]²⁺", "spin": "doublet", "shape": "square antiprismatic", "donors": {"Cl": 1, "H₂O": 7}, "free_energy_kJ_per_mol": 0}, {"form": "[CeCl(H₂O)₆]²⁺", "spin": "doublet", "shape": "pentagonal bipyramidal", "donors": {"Cl": 1, "H₂O": 6}, "free_energy_kJ_per_mol": 12}]}, "its_clusters_with_outer_waters": [{"hydrogen_bonds_given_to_the_outer_waters": 13, "hydrogen_bonds_taken_from_them": 6, "ωB97M-V_charge_on_them_e": 0.54, "B3LYP-D4_bonds_to_the_centre_Å": {"Cl": [2.996], "H₂O": [2.502, 2.548, 2.55, 2.551, 2.595, 2.632, 2.653]}, "ωB97M-V_chemical_potential_less_that_with_no_outer_waters_kJ_per_mol": -11.4}]}, {"species": "Cl⁻", "spin": "singlet", "ωB97M-V_most_negative_donor's_charge_e": -1.0, "ωB97M-V_levels_eV": {"highest filled": -8.9, "lowest empty": 2.17}, "ωB97M-V_dipole_D": 0.0, "ωB97M-V_SMD_solvation_energy_kJ_per_mol": -269.7, "B3LYP-D4_zero_point_energy_kJ_per_mol": 0.0, "symmetry_number": 1, "its_clusters_with_outer_waters": [{"hydrogen_bonds_given_to_the_outer_waters": 0, "hydrogen_bonds_taken_from_them": 4, "ωB97M-V_charge_on_them_e": -0.25, "ωB97M-V_chemical_potential_less_that_with_no_outer_waters_kJ_per_mol": -32.2}, {"hydrogen_bonds_given_to_the_outer_waters": 0, "hydrogen_bonds_taken_from_them": 4, "ωB97M-V_charge_on_them_e": -0.27, "ωB97M-V_chemical_potential_less_that_with_no_outer_waters_kJ_per_mol": -30.5}, {"hydrogen_bonds_given_to_the_outer_waters": 0, "hydrogen_bonds_taken_from_them": 4, "ωB97M-V_charge_on_them_e": -0.26, "ωB97M-V_chemical_potential_less_that_with_no_outer_waters_kJ_per_mol": -31.9}]}, {"species": "[CeCl₂(H₂O)₇]⁺", "spin": "doublet", "spins_tried": ["doublet"], "ωB97M-V_⟨S²⟩": 0.75, "coordination_number": 9, "shape": "capped square antiprismatic", "bonds_to_the_centre": [{"donor": "Cl", "B3LYP-D4_lengths_Å": [2.917, 3.008], "ωB97M-V_bond_orders": [0.48, 0.4]}, {"donor": "H₂O", "B3LYP-D4_lengths_Å": [2.59, 2.592, 2.596, 2.599, 2.613, 2.619, 2.623], "ωB97M-V_bond_orders": [0.3, 0.3, 0.3, 0.29, 0.28, 0.28, 0.28]}], "ωB97M-V_charges_e": {"Ce": 1.32, "Cl, on average": -0.67, "H₂O, on average": 0.15}, "ωB97M-V_spin_on_the_centre": 1.01, "most_positive_proton": {"on": "O", "ωB97M-V_charge_e": 0.428, "B3LYP-D4_bond_length_Å": 0.971}, "ωB97M-V_levels_eV": {"highest filled": -9.194, "lowest empty": 0.299}, "ωB97M-V_dipole_D": 5.85, "ωB97M-V_SMD_solvation_energy_kJ_per_mol": -372.6, "B3LYP-D4_zero_point_energy_kJ_per_mol": 442.4, "symmetry_number": 1, "searched": {"relaxations by the learned potential": 528, "constitutions ranked by DFT": 36, "forms that DFT began to relax": 13}, "other_forms": [{"form": "[CeCl₂(H₂O)₆]⁺", "spin": "doublet", "shape": "square antiprismatic", "donors": {"Cl": 2, "H₂O": 6}, "free_energy_above_it_with_no_outer_waters_kJ_per_mol": {"ωB97M-V": 2.3, "PBE0-D3(BJ)": -1.6, "r²SCAN-D4": 2.7, "LC-ωPBE-D3(BJ)": -4.3}}, {"form": "[CeCl₂(H₂O)₅]⁺", "spin": "doublet", "shape": "capped trigonal prismatic", "donors": {"Cl": 2, "H₂O": 5}, "free_energy_above_it_with_no_outer_waters_kJ_per_mol": {"ωB97M-V": 6.8, "PBE0-D3(BJ)": -2.6, "r²SCAN-D4": 3.2, "LC-ωPBE-D3(BJ)": -5.0}}], "B3LYP-D4_harmonic_wavenumbers_cm⁻¹": "38 55 63 66 77 82 89 95 98 100 106 108 116 122 135 155 160 172 176 178 184 189 195 203 210 213 218 232 237 243 264 319 334 344 349 357 365 400 407 441 451 458 468 503 518 1545 1547 1552 1556 1560 1567 1574 3711 3712 3714 3717 3721 3729 3749 3807 3813 3813 3814 3816 3817 3828", "B3LYP-D4_atoms_Å": "Ce 0.000 0.000 0.000; Cl 2.039 -1.543 -1.585; Cl -0.404 0.026 2.888; O -2.409 -0.817 0.624; O 0.247 -2.447 0.831; O -1.041 -1.158 -2.069; O 2.364 0.161 1.068; O -1.802 1.613 -0.987; O 0.259 2.429 0.958; O 1.168 1.482 -1.777; H -2.412 -0.861 1.596; H -2.626 -1.715 0.325; H 0.370 -2.518 1.792; H 1.048 -2.824 0.428; H -1.838 -1.696 -1.936; H -0.365 -1.765 -2.419; H 2.941 -0.515 0.674; H 2.388 0.008 2.027; H -2.690 1.288 -0.766; H -1.734 2.480 -0.556; H 0.226 2.338 1.926; H 1.119 2.835 0.765; H 1.699 0.893 -2.341; H 0.568 1.953 -2.377"}], "run_times": ["a search by a learned potential (OrbMol-v2, with a cheap continuum), with single points by B3LYP-D4 in C-PCM water in PySCF, 3 runs (3 to 27 atoms): 18 to 642 s each on 8 vCPUs (AMD EPYC, Intel Xeon).", "relaxation of the likeliest forms by B3LYP-D4 in C-PCM water, in PySCF, 7 runs (20 to 29 atoms): 462 to 1,994 s each on 16 vCPUs (AMD EPYC, Intel Xeon).", "a search by a learned potential (OrbMol-v2, with a cheap continuum), with single points and forces by B3LYP-D4 in C-PCM water in PySCF, 2 runs (26 to 27 atoms): 789 to 1,228 s each on 8 vCPUs (AMD EPYC).", "a search by a learned potential (OrbMol-v2, with a cheap continuum and a closed-shell stand-in for the centre), with single points by B3LYP-D4 in C-PCM water in PySCF (29 atoms): 328 s on 32 vCPUs (AMD EPYC).", "a search by a learned potential (OrbMol-v2, with a cheap continuum and a closed-shell stand-in for the centre), with single points and forces by B3LYP-D4 in C-PCM water in PySCF, 2 runs (26 to 27 atoms): 692 to 1,413 s each on 8 vCPUs (AMD EPYC).", "relaxation of the likeliest forms by B3LYP-D4 in C-PCM water, in PySCF (3 atoms): 17 s on 4 vCPUs (AMD EPYC).", "vibrations by B3LYP-D4 in C-PCM water, in PySCF (3 atoms): 5 s on 4 vCPUs (AMD EPYC).", "def2-TZVPD single points in PySCF, in four functionals in SMD water, and in ωB97M-V also in C-PCM and a vacuum, 13 runs (1 to 26 atoms): 9 to 1,985 s each on 4 vCPUs (AMD EPYC, Intel Xeon).", "vibrations by B3LYP-D4 in C-PCM water, in PySCF, 2 runs (24 to 26 atoms): 715 to 794 s each on 32 vCPUs (AMD EPYC).", "vibrations by B3LYP-D4 in C-PCM water, in PySCF, 6 runs (18 to 23 atoms): 606 to 1,006 s each on 16 vCPUs (AMD EPYC, Intel Xeon).", "a search of outer waters by a learned potential (OrbMol-v2, with a cheap continuum), 6 runs (37 to 62 atoms): 419 to 1,438 s each on 32 vCPUs (AMD EPYC, Intel Xeon).", "relaxation with outer waters by B3LYP-D4 in C-PCM water, in PySCF, 6 runs (59 to 62 atoms): 1,769 to 3,993 s each on 32 vCPUs (AMD EPYC, Intel Xeon).", "a search of outer waters by a learned potential (OrbMol-v2, with a cheap continuum), with a closed-shell stand-in for the centre, 3 runs (59 to 62 atoms): 1,437 to 2,085 s each on 32 vCPUs (AMD EPYC).", "def2-TZVPD single points in PySCF, in three functionals in SMD water, 2 runs (59 to 62 atoms): 1,666 to 1,680 s each on 32 vCPUs (AMD EPYC, Intel Xeon).", "vibrations with outer waters by B3LYP-D4 in C-PCM water, in PySCF, 8 runs (37 to 59 atoms): 642 to 4,021 s each on 32 vCPUs (AMD EPYC).", "single point by B3LYP-D4 in C-PCM water, in PySCF (1 atoms): 11 s on 4 vCPUs (AMD EPYC).", "relaxation with outer waters by B3LYP-D4 in C-PCM water, in PySCF, 3 runs (37 atoms): 310 to 744 s each on 16 vCPUs (AMD EPYC, Intel Xeon).", "def2-TZVPD single points in PySCF, in three functionals in SMD water, 3 runs (37 atoms): 535 to 639 s each on 8 vCPUs (AMD EPYC, Intel Xeon).", "a search by a learned potential (OrbMol-v2, with a cheap continuum and a closed-shell stand-in for the centre), with single points by B3LYP-D4 in C-PCM water in PySCF (27 atoms): 1,415 s on 8 vCPUs (AMD EPYC).", "relaxation of the likeliest forms by B3LYP-D4 in C-PCM water, in PySCF (15 atoms): 460 s on 8 vCPUs (Intel Xeon)."]}